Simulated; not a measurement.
{"series": "Ir(MeCp)(chd)* → Ir(chd)* + (MeCp)* (MeCp is methylcyclopentadienyl, C6H7) (chd is 1,3-cyclohexadiene, C6H8) on Ir(211)", "what_changes": "the layer that covers the face", "about": "These values are gathered from the members' own records, and the series may have further members that aren't given here. A pair of members is compared in the methods that have both. The methods disagree on it if two put it in opposite orders, each by more than any stated margin, and it's otherwise too close to tell if one is within that margin. Signs are counted likewise. A percentage is null where the mean size is within the margin. Agreement between methods doesn't show that they're right.", "quantities": [{"quantity": "the top above the free molecule, in eV", "methods_and_checks": ["Plane-wave PAW DFT. rev-vdW-DF2 made the structures and vibrations, from starts that learned potentials proposed, and r²SCAN+rVV10, optB88-vdW and RPBE are single points on those structures. optB88-vdW is close kin to rev-vdW-DF2, so their agreement shows little. RPBE has no dispersion, so it binds large fragments too weakly, to the slab and to each other. A star marks what is adsorbed. Energies are electronic, with no zero-point energy unless they say so. PET-MAD ran with D3 dispersion. A covered cell keeps its whole layer, and no barrier to getting through that is counted. Against 15 barriers of small molecules on Ru, Rh, Ir and NiAl, derived from measurements (three are those of functionals that match molecular beams, one of them RPBE), the mean absolute error was 0.41 eV (46% of the mean size) in rev-vdW-DF2, 0.50 (55%) in r²SCAN+rVV10, 0.35 (39%) in optB88-vdW and 0.16 (18%) in RPBE. On average rev-vdW-DF2 put the 7 from the gas 0.56 eV (77%) too low, the 5 splittings on the surface 0.29 eV (31%) too low and the 3 recombinations 0.28 eV (22%) too high. In rev-vdW-DF2, 29 differences between them of over 0.2 eV (0.87 on average) were 58% off, and 86% had the right sign. So rev-vdW-DF2 missed our pass mark (0.2 eV and 25%, with differences under 50% off and 85% right in sign). RPBE met it. Trends between faces are barely tested. No measured case had a halogen, a precursor or a large ligand, or was on Mo or a silicide. That check is of clean faces. Among spectators only two values were checked, water's binding among O on Ru and CO's barrier to burning among O on Rh (with 0.44 of a layer, against the measured 0.5), and the mean absolute error was 0.18 eV (20% of the mean size) in rev-vdW-DF2, 0.33 (37%) in r²SCAN+rVV10, 0.18 (21%) in optB88-vdW and 0.27 (30%) in RPBE. These are too few for a pass."], "members": [{"member": "none", "r²SCAN+rVV10": -4.71, "optB88-vdW": -3.88, "RPBE": -1.21}, {"member": "(MeCp)*, 3 in the cell, or 1.6 a nm² (MeCp is methylcyclopentadienyl, C6H7)", "note": "Its own record lists doubts.", "rev-vdW-DF2": -2.63, "r²SCAN+rVV10": -3.21, "optB88-vdW": -2.64, "RPBE": 0.63}, {"member": "H*, 10 in the cell, or 5.5 a nm²", "note": "Its own record lists doubts.", "rev-vdW-DF2": -3.38, "r²SCAN+rVV10": -4.08, "optB88-vdW": -3.19, "RPBE": -0.22}, {"member": "CO*, 14 in the cell, or 7.7 a nm²", "note": "Its own record lists doubts.", "rev-vdW-DF2": -1.57, "r²SCAN+rVV10": -2.22, "optB88-vdW": -1.43, "RPBE": 3.67}, {"member": "NH*, 14 in the cell, or 7.7 a nm²", "note": "Its own record lists doubts.", "rev-vdW-DF2": -1.14, "r²SCAN+rVV10": -1.81, "optB88-vdW": -1.03, "RPBE": 2.49}, {"member": "O*, 14 in the cell, or 7.7 a nm²", "note": "Its own record lists doubts.", "rev-vdW-DF2": -2.33, "r²SCAN+rVV10": -3.02, "optB88-vdW": -2.34, "RPBE": 1.06}]}]}